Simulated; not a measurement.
{"formula": "Ca2ZnIn5", "space_group": "I4/mmm", "property": "optical response and colour of a metal", "method": {"name": "r²SCAN", "program": "dft", "known_error": "In our tests on 21 metals, its reflectance near 633 nm missed the measured one by 4 percentage points in the median, but by 19 to 28 in copper, TiN and AuAl₂, and in an earlier test by 38 in VN."}, "notes": ["The spectrum is that of independent particles, without local fields or spin–orbit coupling. The free electrons' damping isn't calculated, but taken as 0.1 eV. The transitions between bands are smeared by 0.1 eV, and their lifetimes, which would smooth peaks and dips, are left out.", "A reflectance is a flat surface's at normal incidence, and the colour is that of its mirror reflection in daylight. They and ε are means over polarisations. The film is free-standing and has that mean ε, and the sunlight is AM1.5G. The sphere is far smaller than the wavelength, and a value for a range is a mean over photon energy.", "The lowest plasmon is taken as the first energy at which ε₁ rises through zero with an ε₂ under 2, or under 5 if that zero is sharp. The strongest peak of energy loss can lie far higher. Over 8 eV ε₁ often grazes zero, so the plasmon can be many eV wide, and another zero could have counted. Its energy hasn't been tested against measurement."], "values": {"unscreened_plasma_energy_of_free_electrons_eV": 6.43, "least_unscreened_plasma_energy_over_polarisations_eV": 6.34, "polarisation_of_plasmon_and_onset": "none, as they are those of the mean ε", "lowest_plasmon_eV": 11.61, "interband_onset_eV": null, "reflectance_percent": {"450 nm": 82, "550 nm": 84, "633 nm": 84, "650 nm": 84}, "permittivity_at_633_nm": {"ε1": -28, "ε2": 16}, "interband_ε2": {"0.5 eV": 100, "0.75 eV": 62, "1 eV": 65, "1.25 eV": 52, "1.5 eV": 34, "2 eV": 14, "3 eV": 4.2, "5 eV": 4.8}, "plasmonic_quality_−ε1/ε2_at_633_nm": 1.8, "colour_CIELAB": {"L*": 93, "a*": -1, "b*": 1, "C*": 1}, "sunlight_absorbed_by_an_opaque_piece_percent": 17, "daylight_through_a_10_nm_film_percent": 22, "width_of_hyperbolic_range_eV": 0.0, "absorption_of_a_small_sphere_in_water_um2_per_um3": {"400 to 700 nm": 9.6, "700 to 1350 nm": 1.8}, "mean_interband_ε2_from_800_to_2500_nm": 59}, "structure": {"cell": {"a": 6.511, "c": 9.255}, "sites": [["Ca", "4c", 0, 0.5, 0], ["Zn", "2a", 0, 0, 0], ["In", "2b", 0, 0, 0.5], ["In", "8f", 0.25, 0.25, 0.25]], "relaxed_in": "r²SCAN", "starting_structure": "a calculated one from the Alexandria database"}, "ground_state": {"method": "r²SCAN", "program": "dft", "energy_above_hull_meV_per_atom": 108, "magnetic_order": "none"}, "notes_on_the_results": {"notes": ["The free electrons' plasma energy is 6.43 eV (6.5 across c and 6.3 along c). With the transitions between bands, the lowest plasmon lies at 11.61 eV, where the mean ε₁ rises through zero and ε₂, with the free electrons' part, is 0.17.", "Up to 8 eV, the mean ε₂ of the transitions between bands has a local peak of 4.8 at 5.1 eV. It is already over 1 at 0.3 eV, the lowest energy that is looked at, so no onset is given. A clear window, in which it stays under 1 just above the plasmon, is looked for only where the plasmon lies under 5 eV.", "The absorption of a small sphere of it in water has no strong, clear peak between 0.5 and 5 eV, but rises to 109 μm² per μm³ by 5 eV. The sphere's plasmon needs ε₁ near −3.5 and a small ε₂."]}, "run_times": {"this_property": ["r²SCAN single point with independent-particle optics (8 atoms, 7×7×7 k-mesh, 116 bands, k·p interpolation between the k-points): 2.5 min on 4 vCPUs (Intel Xeon)."]}}